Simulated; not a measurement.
{"formula": "Nb2NiRuSn2", "space_group": "I-42d", "property": "large polarons", "method": {"name": "r²SCAN, by Fröhlich's model and Feynman's solution of it, from the band masses, the Born charges and the vibrations at Γ", "program": "dft", "known_error": "In our tests on six simple semiconductors and halides, the electrons' coupling lay within 20% of the value that follows from measurements in five (listed by Devreese, arXiv:cond-mat/0004497) and was half of it in CuCl (whose measured phonon we took from memory), and holes, edges of d or f bands and compounds of Pb, Bi or Po weren't tested."}, "notes": ["Spin–orbit coupling is left out. Where an edge is made of the levels of Sn, other than s levels, it can change that carrier's mass severalfold, and the other values change with the mass.", "Masses are in electron masses, at the polar phonons' energy from each band edge, and α is the Fröhlich coupling. The model leaves out short-range forces, which can trap a carrier whatever its α.", "Here k is in the reciprocal vectors of the cell that is given.", "The remaining notes are on the crystal's structure and ground state.", "In an intermetallic compound, boride, carbide or silicide of a transition metal, the gap in r²SCAN can be too wide as well as too narrow."], "caution": "Some of these results are doubtful; see the notes after them.", "values": {"electron_frohlich_coupling": 0.225, "electron_polaron_binding_meV": 7.6, "electron_polaron_mass_m_e": 0.77, "hole_frohlich_coupling": 0.176, "hole_polaron_binding_meV": 6.0, "hole_polaron_mass_m_e": 0.49, "mean_longitudinal_polar_phonon_meV": 34}, "structure": {"cell": {"a": 6.085, "c": 12.134}, "sites": [["Nb", "8d", 0.2532, 0.25, 0.125], ["Ni", "4a", 0, 0, 0], ["Ru", "4b", 0, 0, 0.5], ["Sn", "8d", 0.7626, 0.25, 0.125]], "relaxed_in": "r²SCAN", "starting_structure": "a calculated one from the Open Quantum Materials Database"}, "ground_state": {"method": "r²SCAN", "program": "dft", "energy_above_hull_meV_per_atom": 0, "magnetic_order": "none"}, "notes_on_the_results": {"notes": ["ε∞ is 24.43 and ε₀ is 35.4, and 1/ε∞ − 1/ε₀, as a mean over directions, is 0.0127. The longitudinal polar modes that screen most lie at about 35 meV.", "Electrons, at a point near k = (0, 0, 0.81): the conductivity mass is 0.74, and α uses ⟨√m⟩² = 0.78. Summed over the polar modes, α is 0.22, and with a mean phonon of 34 meV the length √(ħ/2mω) is 12.0 Å. The polaron is bound by 7.6 meV, and its mass is 0.77.", "Holes, at Γ: the conductivity mass is 0.47, and α uses ⟨√m⟩² = 0.48. Summed over the polar modes, α is 0.18, and with a mean phonon of 34 meV the length √(ħ/2mω) is 15.3 Å. The polaron is bound by 6.0 meV, and its mass is 0.49.", "With so narrow a calculated gap, ε∞ and a light band's mass can be far off, and the polarons' values with them."]}, "run_times": {"this_property": ["r²SCAN DFPT Γ-point phonons, permittivity and Born charges with their ground state (12 atoms, 200 k-points, further k-points of its own for the field's response): 2.6 min on 16 vCPUs (AMD EPYC).", "r²SCAN single point with band energies, 3 runs (12 atoms, 5×5×5 k-mesh): from 11 s (bands at 1 k-point) to 26 s (bands at 49 k-points) on 4 vCPUs (Intel Xeon), summing to 63 s.", "Together these used 46 vCPU-minutes."]}}